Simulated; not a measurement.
{"formula": "HfV2", "space_group": "I4_122", "property": "surface energy and work function", "of": {"face": "(1 1 0)", "terminations": ["2 V, with Hf at 0.92 Å beneath it as cut", "Hf, with 2 V at 0.99 Å beneath it as cut"]}, "method": {"name": "r²SCAN on a slab", "program": "dft", "known_error": "In our r²SCAN tests on four faces of Fe and Ni, work functions were 0.25 to 1.0 eV too low, and Fe's mean surface energy matched measurement; other magnets' are untested."}, "notes": ["The slab was started in the crystal's magnetic order, and no other was tried at the face.", "The surface stress is rough: in our test on one face of a metal, it went from 0.8 to 1.9 N/m with the mesh and the thickness.", "The moments are sizes, for each element's outermost atoms, however deep those lie. Each is within a sphere whose radius is about 0.4 of its atom's shortest bond, so a change in that bond at the face changes the value by that alone.", "The cut breaks 38.0 Hf–V (2.92 to 3.18 Å), 15.2 V–V (2.62 to 2.70 Å) and 7.6 Hf–Hf (3.20 Å) bonds per nm², for the two new faces together.", "The slab's two sides differ, so its energy and stress are their means, and any pair of numbers is in the order of the terminations.", "The slab is bare and stoichiometric. A learned potential (PET-OMat) chose its cut and starting positions, from which r²SCAN relaxed it, with its middle held. A reconstruction may have been missed, and no other thickness was tried.", "The values leave out spin–orbit coupling.", "The remaining notes are on the crystal's structure and ground state.", "A real form can lie above another if it is made at high pressure or temperature. DFT can also misrank two forms, as r²SCAN puts rutile above anatase, and hcp Co above bcc.", "r²SCAN can give a metal moments that are too large, or that the real one lacks, and can choose the wrong order."], "caution": "The crystal's structure or ground state is in some doubt; see the notes after the results.", "structure": {"cell": {"a": 5.402, "c": 6.893}, "sites": [["Hf", "4a", 0, 0, 0], ["V", "8f", 0.5085, 0.25, 0.125]], "relaxed_in": "r²SCAN", "starting_structure": "a measured one from the Crystallography Open Database", "slab": {"atoms": 36, "thickness_A": 11.5, "surface_cell": {"a": 6.89, "b": 7.64, "gamma": 90.0}}}, "values": {"mean_surface_energy_J_per_m2": 2.36, "work_function_eV": [3.65, 3.63], "mean_tensile_surface_stress_averaged_over_directions_N_per_m": 0.7, "outer_atoms_move_out_from_slab_middle_A": [{"V": -0.22}, {"Hf": -0.27}], "moment_within_spheres_of_topmost_atoms_μB": [{"V": 0.47}, {"V": 1.69}], "their_moment_within_spheres_in_the_crystal_μB": [{"V": 1.07}, {"V": 1.07}]}, "ground_state": {"method": "r²SCAN", "program": "dft", "energy_above_hull_meV_per_atom": 29, "magnetic_order": "antiferromagnetic"}, "notes_on_the_results": {"notes": ["Another cut of this face gives 2.34 J/m².", "The remaining notes are on the crystal's structure and ground state.", "The crystal's structure is within 0.1 Å of space group I4_1/amd.", "The crystal's relaxation began in space group Fd-3m with 6 atoms in the primitive cell, and didn't keep that symmetry.", "Another structure of this formula, one built by analogy with a form of ZrV₂, in space group P6_3/mmc, lies 8 meV per atom below the crystal.", "Against the structure on which the magnetic orders were first compared, the lowest one's relaxation strains the crystal by up to 6.9% and shifts atoms by up to 0.04 Å."]}, "run_times": {"this_property": ["The learned potential PET-OMat, first guess at the structure, which DFT may not use (12 atoms): 10 s on 4 vCPUs (AMD EPYC).", "The learned potential PET-OMat, screening and relaxations of candidate slabs, 4 runs (at most 96 atoms): from 51 s (1 face) to 3.4 min (12 faces) on 16 vCPUs (AMD EPYC), summing to 7.2 min.", "r²SCAN relaxation in a fixed cell, 5 runs (spin-polarised, cell with vacuum): from 3.8 min (24 atoms, 49 k-points, 5 steps) to 39 min (72 atoms, 15 k-points, 16 steps) on 16 vCPUs (AMD EPYC), summing to 71 min.", "r²SCAN single point, 10 runs (spin-polarised): from 47 s (12 atoms, 10×10×10 k-mesh) to 12 min (72 atoms, 32 k-points, cell with vacuum) on 16 vCPUs (AMD EPYC), summing to 42 min.", "Together these used 32 vCPU-hours.", "These runs were for 5 cuts of its faces together."]}}